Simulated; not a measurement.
{"formula": "TiMnRu2", "space_group": "P4/mmm", "property": "electric field gradients and quadrupole couplings", "method": {"name": "r²SCAN", "program": "dft", "known_error": "In our tests on 74 crystals, none a known magnet or with a U, 83 quadrupole couplings lay typically 10% from the measured ones, but small ones can be far off, and in four salts with nearly degenerate d orbitals Fe's Mössbauer splittings were mostly 1.6 to 3 times too large."}, "notes": ["The gradients are for atoms at rest. Vzz is the tensor's principal value of largest size. A coupling is the size of eQVzz/h, for the isotope's tabulated quadrupole moment Q (Stone, IAEA, INDC(NDS)-0833, 2021).", "The gradients are those of the magnetic state, whose order, uneven filling of the orbitals or slight distortion can give a site a gradient or an asymmetry that the structure's symmetry forbids. Where it makes a site's atoms differ, the largest is given. An NQR line leaves out the hyperfine field of that order, which would split it.", "The remaining notes are on the crystal's structure and ground state.", "r²SCAN can give a metal moments that are too large, or that the real one lacks, and can choose the wrong order."], "caution": "Some of these results are doubtful; see the notes after them.", "structure": {"cell": {"a": 3.05, "c": 6.028}, "sites": [["Ti", "1a", 0, 0, 0], ["Mn", "1b", 0, 0, 0.5], ["Ru", "2h", 0.5, 0.5, 0.2468]], "relaxed_in": "r²SCAN", "starting_structure": "a calculated one from the Alexandria database"}, "values": {"sites": {"Ti": {"Vzz_1e21_V_per_m2": 0.04}, "Mn": {"Vzz_1e21_V_per_m2": -0.71, "asymmetry": 0.07, "Vzz_axis": "along c", "isotope": "55Mn", "quadrupole_coupling_size_MHz": 5.67, "highest_NQR_line_MHz": 1.7}, "Ru": {"Vzz_1e21_V_per_m2": 1.32, "asymmetry": 0.9, "isotope": "101Ru", "quadrupole_coupling_size_MHz": 14.7, "highest_NQR_line_MHz": 3.95}}}, "ground_state": {"method": "r²SCAN", "program": "dft", "energy_above_hull_meV_per_atom": 31, "magnetic_order": "antiferromagnetic"}, "notes_on_the_results": {"notes": ["By Löwdin's projections, Mn's d orbitals hold 5.52 electrons, and dxy + dx²−y² − (dxz + dyz)/2 − dz² is −0.02, with z along the axis of Vzz. These counts move charge from anions to cations, so they compare only between sites with like neighbours, and to about 0.03 electron. A positive imbalance makes Vzz more positive, but uneven p orbitals, which aren't counted, often outweigh it.", "At Ti and Ru, a coarser mesh of k-points may change the gradient by up to a quarter, or by 0.04 × 10²¹ V/m² where it is small.", "At Ti the asymmetry comes out as 0.17, and 49Ti's coupling and highest NQR line as 0.227 and 0.049 MHz. Only Vzz is given as a value, and it shows only that the gradient is near zero, since in a metal so small a one may be mostly the k-mesh's noise.", "Where the asymmetry is near 1, Vzz's sign and axis say little."]}, "run_times": {"this_property": ["r²SCAN single point with electric field gradients, 2 runs (16 atoms, spin-polarised): 61 s (384 k-points) and 1.9 min (864 k-points) on 16 vCPUs (Intel Xeon).", "r²SCAN single point (16 atoms, 384 k-points, spin-polarised): 60 s on 16 vCPUs (Intel Xeon).", "Together these used 62 vCPU-minutes."]}}